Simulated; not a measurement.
{"formula": "Ba2Fe2OSe2F2", "space_group": "I4/mmm", "property": "altermagnetism and spin splitting", "method": {"name": "r²SCAN", "program": "dft", "known_error": "Its classing of a given order agreed with a second analysis for all 137 antiferromagnets in our tests, so it is as sure as the calculated order and structure."}, "notes": ["In the calculated order, spins are opposed in half of the Fe–Fe pairs at 2.95 Å and in half at 4.17 Å. The real crystal's pattern can be another.", "The remaining notes are on the crystal's structure and ground state.", "r²SCAN can choose the wrong magnetic order, or give one to a crystal that really has none.", "r²SCAN puts the magnetic metals Cr, Fe and Co too low in energy beside many of their compounds, so this crystal's energy above the hull may be too high."], "caution": "The crystal's structure or ground state is in some doubt; see the notes after the results.", "values": {"is_altermagnet": false, "largest_spin_moment_within_a_sphere_μB": 3.28, "best_other_order_less_best_altermagnet_meV_per_magnetic_atom": -46}, "structure": {"cell": {"a": 4.175, "c": 19.726}, "sites": [["Ba", "4e", 0, 0, 0.1695], ["Fe", "4c", 0, 0.5, 0], ["O", "2a", 0, 0, 0], ["Se", "4e", 0, 0, 0.4116], ["F", "4d", 0, 0.5, 0.25]], "relaxed_in": "r²SCAN", "starting_structure": "a measured one from the Crystallography Open Database"}, "ground_state": {"method": "r²SCAN", "program": "dft", "energy_above_hull_meV_per_atom": 31, "magnetic_order": "antiferromagnetic"}, "notes_on_the_results": {"notes": ["It isn't an altermagnet, since a translation takes one spin's atoms to the other's, which makes the two spins' bands the same at every k-point. Of the orders that were searched, the best altermagnet lies 46 meV per Fe higher. That compares the best order of each sort on the structure and k-points of the search's rougher runs, and so leaves out what each gains by relaxing.", "The remaining notes are on the crystal's structure and ground state.", "Without a U, the gap in r²SCAN of a compound with moments on an open d shell can be several times too narrow."]}}